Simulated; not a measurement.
{"formula": "PaBr4", "space_group": "I4_1/amd", "property": "relaxed structure and formation energy", "method": {"name": "r²SCAN+rVV10", "program": "dft", "known_error": "On compounds of Pa to Cm in our tests, with or without rVV10, it missed over 50 measured formation enthalpies by 0.07 to 0.08 eV per atom and 147 volumes by 2.2% on average."}, "notes": ["A learned potential took the relaxation's first steps, and DFT finished it. No distortion of lower symmetry was looked for, except any that an order of spins or orbitals brings, so the crystal may be unstable against one.", "The values with spin–orbit coupling rest on a further run, with no atom moved and the spins started along c. All the others leave it out. With Pa to Cm we haven't tested the coupling's effect on the formation energy against measurement, and it can differ much between functionals and between programs.", "The hull is built from a list of measured and predicted phases of these elements, in the same method. Most of those were relaxed by a learned potential and then loosely by DFT, which in a few left the potential's cell as it was.", "In our tests the cohesive energies of Th to Cm missed by up to 1 eV per atom.", "Few compounds of Pa have been made, so a missing competing phase is likelier than usual.", "A partly filled 5f shell has several states in r²SCAN, and a calculation can end in one that is up to 0.1 eV per atom above the lowest, with another gap and another ranking of the magnetic orders.", "The moments on protactinium are the spins alone, without the orbital moment, which opposes the spin and is usually as large or larger. The real moments on protactinium, and their order, may be quite different, or they may vanish.", "Protactinium has no stable isotope, so this crystal is radioactive.", "With spin–orbit coupling a gap in r²SCAN+rVV10 is usually too narrow, so it needn't be nearer the real one than the gap without.", "r²SCAN+rVV10 can choose the wrong magnetic order, or give one to a crystal that really has none."], "structure": {"origin_choice": 2, "cell": {"a": 8.846, "c": 7.978}, "sites": [["Pa", "4a", 0, 0.75, 0.125], ["Br", "16h", 0, 0.0621, 0.2012]], "relaxed_in": "r²SCAN+rVV10", "before_relaxation": {"source": "a measured one from the Crystallography Open Database", "space_group": "I4_1/amd", "origin_choice": 2, "cell": {"a": 8.824, "c": 7.957}, "sites": [["Pa", "4a", 0, 0.75, 0.125], ["Br", "16h", 0, 0.057, 0.196]]}}, "values": {"formation_energy_eV_per_atom": -1.684, "energy_above_hull_meV_per_atom": 0, "cohesive_energy_eV_per_atom": 4.24, "band_gap_eV": 0.86, "gap_is_direct": false, "least_direct_gap_eV": 0.88, "density_g_per_cm3": 5.86, "volume_Å3_per_atom": 31.21, "magnetic_order": "antiferromagnetic", "kind_of_order_is_decided_in_this_method": true, "net_moment_μB_per_formula_unit": 0.0, "formation_energy_with_spin_orbit_eV_per_atom": -1.678, "band_gap_with_spin_orbit_eV": 0.73, "dimensions_of_bonding": 3, "is_polar": false, "nearest_neighbours_Å": {"Pa–Br": 2.83}, "neighbours": {"Pa": "8 Br (4 at 2.83 and 4 at 3.09 Å) [distorted PaBr₈ triangular dodecahedron]", "Br": "2 Pa at 2.83 and 3.09 Å (110° apart)"}, "lowest_mixture_of_other_formulas": [{"formula": "PaBr5", "space_group": "P2_1/c", "share_of_atoms": 0.6, "formation_energy_eV_per_atom": -1.562, "structure_is_from": "the Materials Project"}, {"formula": "PaBr3", "space_group": "Cmcm", "share_of_atoms": 0.4, "formation_energy_eV_per_atom": -1.637, "structure_is_by_analogy": true}], "energy_above_that_mixture_meV_per_atom": -92}, "measured": ["Measured at an unlisted temperature: a = 8.824 Å and c = 7.957 Å (Journal of the Chemical Society A: Inorganic, Physical, Theoretical, page 908, 1971; COD 1527192). The relaxed volume is 0.8% larger. In the measured cell, the relaxed fractional coordinates put every atom within 0.07 Å of its measured place.", "The measured enthalpy of formation is −1.714 ± 0.027 eV per atom, at 298 K, from enthalpies of solution, taken here to be of the form with space group I4_1/amd (assessed by Fuger and Brown, Journal of the Chemical Society, Dalton Transactions, 1975). Measured enthalpies take bromine as liquid, and the calculation as solid.", "A measured enthalpy of formation is usually for about 298 K, and from the elements in their standard states. It includes zero-point motion and the heat that the compound and its elements take up from 0 K, which a calculated formation energy leaves out.", "Measured: density 5.9 g/cm³ (298 K).", "Measured: formation enthalpy -824 kJ/mol (298 K).", "Measured: volume 30.98 Å³/atom (diffraction)."], "notes_on_the_results": {"notes": ["Through its 8 Br, Pa shares edges with 4 Pa.", "The formation energy is relative to tetragonal Pa and solid Br₂.", "Another structure of this formula, one built by analogy with a form of ThBr₄, in space group I4_1/a, lies 3 meV per atom below the crystal, which counts as a tie, and its volume is about 3% smaller.", "The relaxed crystal is itself among the listed phases, one from the Materials Project, and the Materials Project or the COD lists a sample in its space group.", "The band gap is indirect, from the zone-boundary point k = (1, 0, 0) to a point near k = (0, 0, 0.58). The least direct gap lies at a point near k = (0, 0, 0.67). r²SCAN puts the filled 5f levels of protactinium too high and the empty ones too low, so the real gap may be much wider than r²SCAN's, as it was by 1.5 to 2 eV in our tests of three dioxides. Here k is in the reciprocal axes of the conventional cell."]}, "run_times": {"relaxation_and_ground_state": ["r²SCAN+rVV10 single point, 6 runs (10 atoms): from 20 s (4×4×4 k-mesh, light settings) to 80 s (5×5×5 k-mesh, spin-polarised) on 4 vCPUs (AMD EPYC), summing to 4.9 min.", "r²SCAN+rVV10 single point, 5 runs (spin-polarised): from 23 s to 35 s (both of those: 20 atoms, 32 k-points, light settings) on 16 vCPUs (AMD EPYC), summing to 2.4 min.", "r²SCAN+rVV10 relaxation (10 atoms, 4×4×4 k-mesh, spin-polarised, 6 steps): 54 s on 16 vCPUs (AMD EPYC).", "r²SCAN+rVV10 single point with band energies, 2 runs (10 atoms, 5×5×5 k-mesh, spin-polarised): 27 s (bands at 15 k-points) and 28 s (bands at 51 k-points) on 16 vCPUs (AMD EPYC).", "r²SCAN+rVV10 single point with band energies (10 atoms, 45 k-points, bands at 14 k-points, spin-polarised): 61 s on 4 vCPUs (AMD EPYC).", "r²SCAN+rVV10+SOC single point with band energies, 2 runs (10 atoms, 45 k-points): 68 s (bands at 14 k-points) and 3.2 min (with a search for the band edges over many further k-points) on 16 vCPUs (AMD EPYC).", "Together these used 2.7 vCPU-hours."]}}